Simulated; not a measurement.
{"subject": "Diffusion of one Ga adatom on Pd(100)", "series": ["Adatoms on Pd(100), in which the adatom changes", "Ga adatoms on metals' fcc (100) faces, in which the substrate's metal changes"], "substrate": "The cell has Pd₈₀ and one adatom, in 10.96 × 10.96 Å at 90°, and is 23.2 Å high. It was cut from the fcc crystal (a = 3.875 Å in PBEsol), with close-packed rows along x, and its lowest 32 atoms are held. The clean slab was relaxed in each semilocal method, also from one random shake, which found nothing lower by over 0.02 eV. No other reconstruction was tried, whatever the real face does.", "method": {"PBEsol": "Plane-wave PAW in the DFT code, with a cutoff of 420 eV (the middle of a smooth one), 3 × 3 k-points centred on Γ, Gaussian smearing of 0.15 eV extrapolated to zero, and a dipole correction. Sites and saddles were run without spin, unless a test of each found a lower magnetic state. Each site and saddle is converged to 0.03 eV/Å on DFT's own forces, and each saddle's DFT curvature along its path is negative or nearly zero, unless a doubt says otherwise. Forces had an SCF tolerance of 1e-6 eV an atom, which is looser than the default. Each energy had the default, and the program's search for lower electronic states. In a magnetic slab that search keeps the order of the slab's moments.", "r²SCAN+rVV10": "Converged in the same way at its own lattice constant (+0.4%), with a cutoff of 450 eV. Its points began at PBEsol's, and it had no search of its own for other sites or paths.", "RPBE": "Converged in the same way at its own lattice constant (+2.7%), with a cutoff of 420 eV. Its points began at PBEsol's, and it had no search of its own for other sites or paths.", "search": "The learned potential PET-MAD-S v1.6.0, corrected to this case's 15 PBEsol points, proposed the structures. From 5 unlike places it found 1 site and traced 1 path between sites, and 2 exchanges with one surface atom, of which DFT followed the lowest if it came within about 0.6 eV of the hops. Every energy here is DFT's, but which sites a saddle joins, and the stability of each point in other directions, rest on that corrected potential.", "left_out": "The energies have no zero-point or thermal part, and no spin–orbit coupling. The cell is neutral, and the surface has no defects but those named."}, "known_errors": ["Against 87 measured barriers on flat faces, mostly of metals, r²SCAN+rVV10's median error is 26% (0.08 eV), more often too high than too low, which misses our mark of 20%. Between cases that share an adatom or a substrate and differ by over 0.1 eV, it has the right order in 169 of 186 pairs, with a mean error of 47% of the mean difference. The measurements have errors too, and those of different laboratories sometimes differ severalfold. On the 67 that all three have, the median errors are 25% in r²SCAN+rVV10, 26% in PBEsol and 19% in RPBE.", "Against 26 measured adsorption energies of metal atoms, nearly all on metals, r²SCAN+rVV10's median error is 26% (0.53 eV; always guessing the measured median gives 15%), and it binds too strongly in 21. That misses our mark of 10%.", "A harder search from other starts, begun on another potential, was made for 24 random cases of this sort. It changed none of 31 barriers by over 0.03 eV, and 2 more had a value in only one of the searches. Rearranged structures are only met by chance, and it met one over 0.1 eV below the usual search's lowest in 1 of those cases. In one its lowest site was 1.6 eV (20%) higher.", "In 15 random cases on flat metals, two more layers with a finer k-mesh and more vacuum changed barriers by a mean of 0.01 eV (2% of their mean size) and at most 0.03 eV, and adsorption energies by a mean of 0.04 eV (1% or less of their mean size) and at most 0.14 eV. In 1 case the larger cell gave no barrier. In one more the two cells' lowest sites were unlike structures, 2.8 eV apart.", "In 11 random cases on flat metals, a wider cell changed barriers by a mean of 0.01 eV (3% of their mean size) and at most 0.07 eV, and adsorption energies by a mean of 0.04 eV (1% of their mean size) and at most 0.11 eV. In one more the two cells' lowest sites were unlike structures, 1.1 eV apart."], "meanings": "An adsorption energy is from the clean slab and the free atom, and is negative where the atom binds. A barrier for hopping is the highest saddle on the lowest route that was found from the adatom's lowest site to a copy of it, less that site's energy. A structure counts as rearranged, and not as a site, if an atom of the slab has left its place, or if the adatom lies over 2 Å below where it would touch the slab from above (by covalent radii). In an exchange the adatom takes a surface atom's place, and that atom becomes the adatom. Its barrier also counts from the lowest site.", "doubts": ["Some of these results are doubtful; see the notes after them."], "energies_eV": {"barrier for hopping, in the easiest direction": {"PBEsol": 0.966, "r²SCAN+rVV10": 0.938, "RPBE": 0.777}, "barrier for exchange with a surface atom": {"PBEsol": 0.801, "r²SCAN+rVV10": 0.755, "RPBE": 0.59}, "adsorption energy": {"PBEsol": -5.065, "r²SCAN+rVV10": -4.978, "RPBE": -4.013}}, "agreement_between_methods": ["The barrier for hopping spans 0.189 eV among these 3 methods, or 21% of their mean size.", "The adsorption energy spans 1.052 eV among these 3 methods, or 22% of their mean size.", "Of the easiest hop and exchange, exchange is lower in PBEsol, r²SCAN+rVV10 and RPBE.", "They agree on the sign of each energy that more than one of them gives."], "rates_per_second": {"about": "At 25, 100, 250 and 400 °C, for crossing one copy of that saddle from the site that its barrier counts from, by transition-state theory with no tunnelling or recrossing. Every method takes PBEsol's prefactors, which treat the adatom alone, on a held slab, as a quantum harmonic oscillator. The prefactors haven't been checked against measurements, and an error of 0.1 eV in a barrier changes a rate 49-fold at 25 °C and 5.6-fold at 400 °C.", "hopping, in the easiest direction": {"prefactor": "6.0e12, 5.9e12, 5.9e12, 5.9e12 (from vibrations of 4.9, 5.0 and 5.0 THz at the site, and 3.9 and 5.4 THz across the saddle)", "PBEsol": "2.8e-4, 5.3e-1, 2.9e3, 3.4e5", "r²SCAN+rVV10": "8.4e-4, 1.3e0, 5.4e3, 5.6e5", "RPBE": "4.4e-1, 1.9e2, 1.9e5, 8.9e6", "fastest_over_slowest": "1.6e3, 3.6e2, 66, 26"}, "exchange with a surface atom": {"prefactor": "6.0e12, 5.9e12, 5.9e12, 5.9e12 (assumed to be that for hopping in the easiest direction, so these rates may be tenfold off or more)", "PBEsol": "1.7e-1, 9.0e1, 1.1e5, 5.9e6", "r²SCAN+rVV10": "1.0e0, 3.8e2, 3.1e5, 1.3e7", "RPBE": "6.4e2, 6.4e4, 1.2e7, 2.2e8", "fastest_over_slowest": "3.7e3, 7.1e2, 1.1e2, 38"}}, "routes_in_PBEsol": {"barrier for hopping, in the easiest direction": "Routes of this height span the whole plane. On the corrected potential one of them has 1 move, of 2.7 Å, and advances by (0.0, 2.7) Å.", "barrier for exchange with a surface atom": "On the corrected potential the Pd atom that is pushed out ends 3.6 Å from where the adatom was."}, "sites_and_saddles_in_PBEsol": {"lowest site": {"place": "a fourfold hollow", "nearest_neighbours_A": "4 Pd at 2.42", "height_over_the_clean_slab's_outermost_atom_A": 1.38, "most_displaced_atom_of_the_slab": "Pd, by 0.12 Å", "adatom's_Bader_charge_e": 0.55, "adatom's_Hirshfeld_moment_muB": 0.0, "change_in_the_work_function_eV": -0.15, "atoms_around_the_adatom_A": "Ga 0.00 0.00 0.00; Pd 1.44 1.44 -1.31; Pd -1.44 1.44 -1.31; Pd -1.44 -1.44 -1.31; Pd 1.44 -1.44 -1.31; Pd 0.00 0.00 -3.20"}, "saddle of the hop": {"energy_over_the_lowest_site_eV": 0.966, "place": "a bridge", "nearest_neighbours_A": "2 Pd at 2.37", "height_over_the_clean_slab's_outermost_atom_A": 1.91, "most_displaced_atom_of_the_slab": "Pd, by 0.08 Å", "adatom's_Bader_charge_e": 0.5, "adatom's_Hirshfeld_moment_muB": 0.0, "change_in_the_work_function_eV": -0.29, "adatom's_rough_share_of_the_motion_along_the_path": 0.95, "atoms_around_the_adatom_A": "Ga 0.00 0.00 0.00; Pd -1.44 0.00 -1.88; Pd 1.44 0.00 -1.88; Pd 1.37 -2.74 -1.88; Pd -1.37 -2.74 -1.88; Pd 1.37 2.74 -1.88; Pd -1.37 2.74 -1.88; Pd 0.00 -1.37 -3.80; Pd 0.00 1.37 -3.80"}, "saddle of the exchange": {"energy_over_the_lowest_site_eV": 0.801, "nearest_neighbours_A": "1 Pd at 2.35, 2 Pd at 2.36, 1 Pd at 2.57, 1 Pd at 2.62", "height_over_the_clean_slab's_outermost_atom_A": 0.66, "most_displaced_atom_of_the_slab": "Pd, by 1.47 Å, with its neighbours 1 Ga at 2.35, 2 Pd at 2.51, 2 Pd at 2.88 Å", "adatom's_Bader_charge_e": 0.62, "adatom's_Hirshfeld_moment_muB": 0.0, "change_in_the_work_function_eV": -0.05, "adatom's_rough_share_of_the_motion_along_the_path": 0.45, "atoms_around_the_adatom_A": "Ga 0.00 0.00 0.00; Pd -1.65 -1.65 0.33; Pd 2.03 -1.05 -0.61; Pd -1.05 2.03 -0.61; Pd 0.45 0.45 -2.49; Pd 1.80 1.80 -0.59; Pd -2.25 0.50 -2.48; Pd 0.50 -2.25 -2.48; Pd -0.77 -3.78 -0.66; Pd -3.78 -0.77 -0.66; Pd -2.19 -2.19 -2.45; Pd 0.47 3.20 -2.57; Pd 3.20 0.47 -2.57"}, "end of the exchange": {"nearest_neighbours_A": "1 Pd at 2.40, 1 Pd at 2.55, 2 Pd at 2.61, 2 Pd at 2.63, 1 Pd at 2.67", "height_over_the_clean_slab's_outermost_atom_A": -0.11, "most_displaced_atom_of_the_slab": "Pd, by 2.23 Å, with its neighbours 1 Ga at 2.40, 2 Pd at 2.58, 1 Pd at 2.73 Å", "place": "in the place of the atom that it pushed out", "adatom's_Bader_charge_e": 0.68, "adatom's_Hirshfeld_moment_muB": 0.0, "change_in_the_work_function_eV": -0.2, "atoms_around_the_adatom_A": "Ga 0.00 0.00 0.00; Pd -1.23 -1.23 1.65; Pd 1.28 1.28 -1.78; Pd 1.27 -1.46 -1.75; Pd -1.46 1.27 -1.75; Pd -0.09 2.63 0.14; Pd 2.63 -0.09 0.14; Pd -1.45 -1.45 -1.71; Pd -2.93 -0.04 0.12; Pd -0.04 -2.93 0.12; Pd -0.10 -0.10 -3.71; Pd 2.67 2.67 0.12; Pd -2.85 2.68 0.13; Pd 2.68 -2.85 0.13; Pd -2.85 -2.85 0.16"}}, "clean_surface": {"work_function_eV": {"PBEsol": 5.24, "r²SCAN+rVV10": 5.14, "RPBE": 4.89}, "top_layer's_d_band_centre_from_the_Fermi_level_eV": {"PBEsol": {"Pd": -1.73}}, "largest_Hirshfeld_moment_of_an_atom_muB": {"PBEsol": 0.0, "r²SCAN+rVV10": 0.47, "RPBE": 0.32}}, "free_atom": {"moment_muB": {"PBEsol": 1.0, "r²SCAN+rVV10": 1.0, "RPBE": 1.0}}, "notes_on_the_results": {"doubts": ["The clean slab is magnetic in r²SCAN+rVV10 (up to 0.47 μB on an atom) and RPBE (up to 0.32 μB on an atom), but not in PBEsol. That magnetism may be an error of the functional, which its values then carry."]}, "run_times": ["r²SCAN+rVV10 relaxation of a bulk metal in the DFT code (1 atoms): 9 s on 8 vCPUs (AMD EPYC).", "r²SCAN+rVV10 relaxation of a clean slab (80 atoms): 1,175 s on 16 vCPUs (AMD EPYC).", "PBEsol relaxation of a bulk metal in the DFT code (1 atoms): 7 s on 8 vCPUs (AMD EPYC).", "PBEsol relaxation of a clean slab, 2 runs (80 atoms): 53 to 284 s each on 16 vCPUs (AMD EPYC).", "search for sites and paths on the learned potential PET-MAD-S v1.6.0 (81 atoms): 106 s on 8 vCPUs (Intel Xeon).", "PBEsol single points that steer the search in the DFT code, 3 runs (81 atoms): 12 to 16 s each on one H100.", "search for sites and paths on the learned potential PET-MAD-S v1.6.0, corrected to the DFT points so far, 2 runs (81 atoms): 192 to 240 s each on 8 vCPUs (AMD EPYC, Intel Xeon).", "PBEsol points that settle a minimum, and its search for lower states, in the DFT code, 2 runs (81 atoms): 35 to 40 s each on one H100.", "PBEsol points that settle a saddle, and its search for lower states, in the DFT code, 2 runs (81 atoms): 40 to 45 s each on one H100.", "PBEsol single point of a clean slab, with the search for lower states, in the DFT code (80 atoms): 264 s on 16 vCPUs (AMD EPYC).", "PBEsol states of a free atom in the DFT code (1 atoms): 41 s on 8 vCPUs (AMD EPYC).", "PBEsol single points for the adatom's vibrations in the DFT code, 2 runs (81 atoms): 27 to 32 s each on one H100.", "r²SCAN+rVV10 single point of a clean slab, with the search for lower states, in the DFT code (80 atoms): 378 s on 16 vCPUs (AMD EPYC).", "r²SCAN+rVV10 states of a free atom in the DFT code (1 atoms): 423 s on 8 vCPUs (Intel Xeon).", "r²SCAN+rVV10 points that settle a minimum, and its search for lower states, in the DFT code (81 atoms): 40 s on one H100.", "r²SCAN+rVV10 points that settle a saddle, and its search for lower states, in the DFT code, 2 runs (81 atoms): 43 to 44 s each on one H100.", "RPBE relaxation of a bulk metal in the DFT code (1 atoms): 12 s on 8 vCPUs (AMD EPYC).", "RPBE relaxation of a clean slab, 2 runs (80 atoms): 61 to 484 s each on 16 vCPUs (AMD EPYC).", "RPBE single point of a clean slab, with the search for lower states, in the DFT code (80 atoms): 442 s on 16 vCPUs (AMD EPYC).", "RPBE states of a free atom in the DFT code (1 atoms): 42 s on 8 vCPUs (AMD EPYC).", "RPBE points that settle a minimum, and its search for lower states, in the DFT code (81 atoms): 38 s on one H100.", "RPBE points that settle a saddle, and its search for lower states, in the DFT code, 2 runs (81 atoms): 49 to 53 s each on one H100."]}